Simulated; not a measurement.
{"formula": "Rb2HPO4·2H2O", "space_group": "P2_1/c", "property": "spin–orbit splittings at the band edges", "method": {"name": "r²SCAN with spin–orbit coupling", "program": "dft", "known_error": "In our tests on 11 semiconductors with no atom heavier than tellurium, r²SCAN's split-off energies were typically 5% under the measured ones (in Carrier and Wei, arXiv:cond-mat/0403409), while its gaps are usually too narrow, and its spin splittings have had only one test against measurement (Sakano et al., arXiv:1205.3005)."}, "notes": ["The bands, and so the gap, were made self-consistent with spin–orbit coupling, with no atom moved.", "The crystal has an inversion, which with time reversal keeps every level twofold, so no band's spins are split.", "Coordinates of k are in the reciprocal axes of the conventional cell.", "The remaining notes are on the crystal's structure and ground state.", "The gap in r²SCAN is typically 20 to 30% too narrow, by our tests."], "values": {"r²SCAN_gap_without_the_coupling_eV": 5.48, "r²SCAN_gap_with_the_coupling_eV": 5.48, "valence_top_at": "near k = (0.5, 0, −0.42)", "conduction_bottom_at": "Γ", "valence_spin_splitting_meV": 0, "valence_spin_splitting_coefficient_α_eV_Å": 0, "conduction_spin_splitting_meV": 0, "conduction_spin_splitting_coefficient_α_eV_Å": 0}, "structure": {"cell": {"a": 7.411, "b": 13.623, "c": 7.778, "beta": 118.32}, "sites": [["Rb", "4e", 0.24, 0.0811, 0.2589], ["Rb", "4e", 0.247, 0.7346, 0.757], ["H", "4e", 0.1849, 0.5255, 0.3874], ["H", "4e", 0.1556, 0.5843, 0.9589], ["H", "4e", 0.2604, 0.2348, 0.9908], ["H", "4e", 0.3302, 0.5267, 0.1303], ["H", "4e", 0.3625, 0.582, 0.5646], ["P", "4e", 0.2358, 0.1456, 0.7394], ["O", "4e", 0.0774, 0.0792, 0.754], ["O", "4e", 0.1307, 0.2211, 0.5756], ["O", "4e", 0.2156, 0.5847, 0.4696], ["O", "4e", 0.301, 0.5892, 0.058], ["O", "4e", 0.3539, 0.2049, 0.9415], ["O", "4e", 0.405, 0.0898, 0.722]], "relaxed_in": "r²SCAN", "starting_structure": "a measured one from the Crystallography Open Database"}, "ground_state": {"method": "r²SCAN", "program": "dft", "energy_above_hull_meV_per_atom": 0, "magnetic_order": "none"}, "notes_on_the_results": {"notes": ["Without the coupling, neither edge is a threefold level that lies clear of the other bands, so no split-off energy is given."]}, "run_times": {"this_property": ["r²SCAN+SOC single point with band energies (56 atoms, 18 k-points, with a search for the band edges over many further k-points): 53 s on 16 vCPUs (AMD EPYC)."]}}